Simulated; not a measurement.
{"formula": "ScHf2NiIr2Al3", "space_group": "Amm2", "property": "optical response and colour of a metal", "method": {"name": "r²SCAN", "program": "dft", "known_error": "In our tests on 21 metals, its reflectance near 633 nm missed the measured one by 4 percentage points in the median, but by 19 to 28 in copper, TiN and AuAl₂, and in an earlier test by 38 in VN."}, "notes": ["The spectrum is that of independent particles, without local fields or spin–orbit coupling. The free electrons' damping isn't calculated, but taken as 0.1 eV. The transitions between bands are smeared by 0.1 eV, and their lifetimes, which would smooth peaks and dips, are left out.", "A reflectance is a flat surface's at normal incidence, and the colour is that of its mirror reflection in daylight. They and ε are means over polarisations. The film is free-standing and has that mean ε, and the sunlight is AM1.5G. The sphere is far smaller than the wavelength, and a value for a range is a mean over photon energy. The dip is the lowest clear local minimum from 390 to 750 nm, and its place is only rough.", "The lowest plasmon is taken as the first energy at which ε₁ rises through zero with an ε₂ under 2, or under 5 if that zero is sharp. The strongest peak of energy loss can lie far higher. Over 8 eV ε₁ often grazes zero, so the plasmon can be many eV wide, and another zero could have counted. Its energy hasn't been tested against measurement."], "values": {"unscreened_plasma_energy_of_free_electrons_eV": 3.81, "least_unscreened_plasma_energy_over_polarisations_eV": 2.38, "polarisation_of_plasmon_and_onset": "along a", "lowest_plasmon_eV": 17.31, "interband_onset_eV": null, "reflectance_percent": {"450 nm": 53, "550 nm": 49, "633 nm": 51, "650 nm": 53}, "permittivity_at_633_nm": {"ε1": 1.0, "ε2": 18}, "dip_in_reflectance": {"wavelength_nm": 600, "reflectance_percent": 48}, "interband_ε2": {"0.5 eV": 71, "0.75 eV": 36, "1 eV": 18, "1.25 eV": 24, "1.5 eV": 29, "2 eV": 17, "3 eV": 15, "5 eV": 11}, "colour_CIELAB": {"L*": 76, "a*": -1, "b*": -3, "C*": 3}, "sunlight_absorbed_by_an_opaque_piece_percent": 43, "daylight_through_a_10_nm_film_percent": 23, "width_of_hyperbolic_range_eV": 0.0, "absorption_of_a_small_sphere_in_water_um2_per_um3": {"400 to 700 nm": 13, "700 to 1350 nm": 5.0}, "mean_interband_ε2_from_800_to_2500_nm": 30}, "structure": {"cell": {"a": 3.359, "b": 12.356, "c": 7.141}, "sites": [["Sc", "2a", 0, 0, 0], ["Hf", "4d", 0, 0.2012, 0.3957], ["Ni", "2a", 0, 0, 0.5895], ["Ir", "4e", 0.5, 0.1696, 0.0988], ["Al", "2b", 0.5, 0, 0.343], ["Al", "4e", 0.5, 0.123, 0.7222]], "relaxed_in": "r²SCAN", "starting_structure": "a calculated one from the Open Quantum Materials Database"}, "ground_state": {"method": "r²SCAN", "program": "dft", "energy_above_hull_meV_per_atom": 28, "magnetic_order": "none"}, "notes_on_the_results": {"notes": ["The free electrons' plasma energy is 3.81 eV (5.6 along a, 2.6 along b and 2.4 along c). The plasmon is given for light polarised along a, where the crystal conducts best. That polarisation's ε₁ first rises through zero at 1.82 eV, but with an ε₂ of 16 that is too damped to count as a plasmon. The lowest zero that is sharp, or has little loss, is the plasmon at 17.31 eV.", "Up to 8 eV, the mean ε₂ of the transitions between bands has local peaks of 30 at 1.5 eV and 14 at 4.2 eV. For light polarised along a, the ε₂ of the transitions between bands is already over 1 at 0.3 eV, the lowest energy that is looked at, so no onset is given. A clear window, in which it stays under 1 just above the plasmon, is looked for only where the plasmon lies under 5 eV.", "At 633 nm, depending on the polarisation, it reflects 47% along a, 52% along b and 53% along c, a contrast of 6 points.", "The absorption of a small sphere of it in water has no strong, clear peak between 0.5 and 5 eV, but rises to 48 μm² per μm³ by 5 eV. The sphere's plasmon needs ε₁ near −3.5 and a small ε₂.", "From 0.79 eV to 1.72 eV, ε₁ is negative for one polarisation and positive for another, and that is the widest of several such stretches. But to count as hyperbolic it has to be larger in size than ε₂ in both, and no such range is 0.05 eV wide. Within that stretch it comes nearest at 1.12 eV, where ε is −15 + 14i along a, 19 + 22i along b and 15 + 22i along c."]}, "run_times": {"this_property": ["r²SCAN single point with independent-particle optics (9 atoms, 396 k-points, 99-point k-mesh for the optics, 139 bands, k·p interpolation between the k-points): 2.0 min on 4 vCPUs (AMD EPYC)."]}}